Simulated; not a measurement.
{"what": "The passage of one Zr atom through monolayer 1H-TaS₂ with two S vacancies, one in each face and as close as they can be.", "series": ["Metals through monolayer 1H-TaS₂ with two S vacancies, one in each face and as close as they can be (the metal changes)", "Zr through openings in monolayer 1H-TaS₂ (the opening changes)", "Zr through sheets with two chalcogen vacancies, one in each face and as close as they can be (the sheet changes)"], "method": "Plane-wave PAW DFT in our DFT code, with a smooth cutoff about 330 eV, Gaussian smearing of 0.1 eV, a dipole correction and a search for lower electronic states at each minimum and top. Structures, and every value that names no other method, are from rev-vdW-DF2 on a shifted 2×2 k-mesh, at its own lattice constant. The values of r²SCAN+rVV10, RPBE are single points at those structures, and not their own minima or saddles. RPBE has no dispersion. In our tests r²SCAN+rVV10 made cells of this sheet magnetic with no guest, which is probably false and makes that method's values noisy. Each value under energies includes the change that rev-vdW-DF2 gave on a shifted 4×4 k-mesh. The periodic cell is neutral, with one guest, and the sheet free-standing, with no substrate, metal film or field. Energies are static, with no zero-point or thermal terms, and with collinear spin and no spin–orbit coupling.", "search": "The learned potential PET-MAD-S 1.6 proposed the structures: it dropped the atom on up to ten spots of each face (or of one, where they're alike) and put it at 16 random places in the sheet, all within 2.5 Å of the defect's middle, and relaxed 14 ways through, of which 1 had its minima relaxed in DFT. The minima and tops given here were then relaxed in rev-vdW-DF2, with every atom free and the cell fixed, the tops by a climbing elastic band. The atom was also dropped into the widest channel in rev-vdW-DF2 itself. The path is the lowest over all those hops, which may be joined through copies by symmetry. Hops that looked far lower than the highest weren't climbed. No path was tried on which the atom stays behind in place of one of the sheet's, so a lower route may exist.", "lab_check": "The barriers are unchecked, as we found no measured one for a metal's passage through a known opening. Against related measurements, mostly on supported sheets or bulk crystals, r²SCAN+rVV10 missed two of our marks. Taking a top under the free atom's energy plus 0.3 eV as passable, it gave 4 of 5 reported outcomes (3 of them inferred with DFT's help), but not the only one that was blocked, Au at bilayer silica. For K on graphene it gave a binding 46% (0.46 eV) stronger, and a height just over 7% lower, than those on graphite, against marks of 25% and 7%. It met our marks on 6 bond lengths in graphene's holes (1.2% off on average; 4 are EXAFS fits of N-doped carbon powders) and on adatoms' sites and magnetism (5 of 6 right, but not Co's site).", "known_errors": "The search can miss a lower path or minimum. A second one, with other random starts and twice the effort, moved 5 of 58 random cases' barriers by over 0.1 eV: one down by 0.4 eV (53%), and four up by 8 to 14%. Another learned potential led DFT to a barrier over 0.1 eV lower in 2 of 27 (by 4 to 5%), and to such a deeper minimum in 1 of 28 (by 7% of its binding). Cells about twice as large moved 10 barriers by 0.05 eV on average (1.5% of their mean, but 45% of the smallest), and their binding energies by up to 7%, though the cases that depend most on the k-mesh weren't among them. In 4 cases VASP, on the same structures, differed by up to 0.02 eV in the barrier (at most 8%) and up to 0.13 eV in the binding energy (29% of that one).", "definitions": "A minimum counts if the guest has pulled none of the sheet's atoms from its place and lies within 3.3 Å of the defect's axis, or else only where no other was found. A landing is the lowest such one that an atom dropped from that side relaxed into, which can lie within the sheet, or at which the proposed paths stopped at over 2.1 Å from the middle on that side, if the way from there has the same top. A barrier is the path's top over that landing, so it leaves out the energy to get away again afterwards. The binding energy is the free atom's and the empty sheet's, less that of the deepest minimum that counts, which needn't lie on the path. A height is over the sheet's middle plane, as that lies about the atom. The solid metal is hcp Zr.", "empty_sheet": {"cell": "Ta16S30", "unstrained_lattice_constant_A": 3.325, "faces_are_alike": true, "widest_straight_channel_radius_to_the_nuclei_A": 1.89, "cell_moment_muB": {"rev-vdW-DF2": 0.0, "r²SCAN+rVV10": 0.42, "RPBE": 0.0}, "work_function_of_the_upper_face_eV": 5.96, "about": "This is the lowest form that was found from starts near the plain cut. One whose atoms have hopped to other sites could be lower.", "largest_move_as_the_opening_relaxed_A": 0.08}, "free_atom_moment_muB": {"rev-vdW-DF2": 2.0, "r²SCAN+rVV10": 4.0, "RPBE": 2.0}, "energies": {"barrier_from_above_eV": {"rev-vdW-DF2": 2.58, "r²SCAN+rVV10": 2.67, "RPBE": 2.67}, "binding_energy_eV": {"rev-vdW-DF2": 7.28, "r²SCAN+rVV10": 6.93, "RPBE": 6.42}, "top_over_the_free_atom_eV": {"rev-vdW-DF2": -4.7, "r²SCAN+rVV10": -4.26, "RPBE": -3.75}, "deepest_minimum_over_the_solid_metal_eV": {"rev-vdW-DF2": -0.93}, "top_over_the_solid_metal_eV": {"rev-vdW-DF2": 1.65}, "deepest_minimum_over_an_adatom_on_the_perfect_sheet_eV": {"rev-vdW-DF2": 0.19, "r²SCAN+rVV10": -0.14, "RPBE": 0.13}, "top_over_an_adatom_on_the_perfect_sheet_eV": {"rev-vdW-DF2": 2.77, "r²SCAN+rVV10": 2.53, "RPBE": 2.8}}, "agreement": {"barrier_from_above": "The 3 functionals span 0.09 eV (3% of rev-vdW-DF2's value), and agree on the sign.", "binding_energy": "The 3 functionals span 0.86 eV (12% of rev-vdW-DF2's value), and agree on the sign.", "top_over_the_free_atom": "The 3 functionals span 0.95 eV (20% of rev-vdW-DF2's value), and agree on the sign."}, "rates": {"about": "log₁₀ of the passages a second of an atom at the upper landing, by Arrhenius's law with an assumed, and not calculated, attempt frequency of 10¹³ per second. It leaves out getting away on the far side, and the atom's leaving by easier ways.", "at_100_C": {"rev-vdW-DF2": -21.8, "r²SCAN+rVV10": -23.1, "RPBE": -23.1, "spread_in_decades": 1.2}, "at_400_C": {"rev-vdW-DF2": -6.3, "r²SCAN+rVV10": -7.0, "RPBE": -7.0, "spread_in_decades": 0.7}}, "landing_from_above": {"height_A": 2.24, "nearest_neighbours_A": {"S": [2.43, 2.44], "Ta": [2.8, 2.82, 3.38]}, "guest_hirshfeld_moment_muB": 0.02, "guest_bader_charge_e": 1.2, "largest_move_of_a_sheet_atom_A": 0.18, "cell_moment_muB": {"rev-vdW-DF2": 0.57, "r²SCAN+rVV10": 2.18, "RPBE": 1.1}, "work_function_of_the_upper_face_eV": 5.2}, "top_of_the_path": {"height_A": -0.43, "nearest_neighbours_A": {"S": [2.59, 2.69, 2.76, 2.91], "Ta": [2.7, 2.85, 3.2, 3.25]}, "guest_hirshfeld_moment_muB": 0.0, "guest_bader_charge_e": 1.28, "sheet_bonds_opened": ["S–Ta from 2.43 to 3.09 Å", "S–Ta from 2.52 to 4.61 Å"], "sheet_bonds_made": ["S–Ta from 4.17 to 2.42 Å"], "largest_move_of_a_sheet_atom_A": 2.07, "cell_moment_muB": {"rev-vdW-DF2": 0.0, "r²SCAN+rVV10": 0.94, "RPBE": 0.0}, "work_function_of_the_upper_face_eV": 5.63, "energy_of_bending_the_sheet_alone_eV": 3.23}, "path": {"about": "From above to below, in rev-vdW-DF2, without the finer mesh. Energies count from the landing from above, and the images' include the smearing's entropy.", "steps": [{"minimum_eV": 0.0, "height_A": 2.24, "nearest_neighbours_A": {"S": [2.43, 2.44], "Ta": [2.8, 2.82, 3.38]}}, {"hop": "climbed", "top_eV": 0.42, "images_height_A": [2.24, 2.09, 1.91, 2.13, 2.25], "images_eV": [0.0, 0.3, 0.41, 0.24, 0.01], "images_cell_moment_muB": [0.6, 0.5, 0.0, 0.6, 0.0]}, {"minimum_eV": 0.01, "height_A": 2.25, "nearest_neighbours_A": {"S": [2.43, 2.43], "Ta": [2.81, 2.82, 3.38]}}, {"hop": "climbed", "top_eV": 1.95, "images_height_A": [2.25, 2.08, 1.86, 1.78, 1.48, 1.15, 1.08], "images_eV": [0.01, 0.33, 0.56, 1.4, 1.97, 1.38, 1.18], "images_cell_moment_muB": [0, 0, 0, 0, 0, 0, 0]}, {"minimum_eV": 1.17, "height_A": 1.08, "nearest_neighbours_A": {"S": [2.43, 2.48, 2.63], "Ta": [3.03, 3.1, 3.23, 3.37]}}, {"hop": "climbed", "top_eV": 1.56, "images_height_A": [1.08, 1.04, 0.92, 0.77, 0.81], "images_eV": [1.18, 1.32, 1.59, 1.15, 0.92], "images_cell_moment_muB": [0, 0, 0, 0, 0]}, {"minimum_eV": 0.9, "height_A": 0.81, "nearest_neighbours_A": {"S": [2.43, 2.5, 2.64, 2.67], "Ta": [2.92, 3.1, 3.29, 3.51, 3.58]}}, {"hop": "climbed", "top_eV": 2.59, "images_height_A": [0.81, 0.42, -0.04, -0.43, -1.29, -1.95, -1.92, -2.24, -2.25], "images_eV": [0.92, 1.29, 1.65, 2.61, 1.86, 1.74, 1.49, 0.66, 0.01], "images_cell_moment_muB": [0, 0, 0, 0, 0, 0, 0, 0, 0]}, {"minimum_eV": 0.01, "height_A": -2.25, "nearest_neighbours_A": {"S": [2.43, 2.43], "Ta": [2.81, 2.82, 3.38]}}, {"hop": "a copy of another by symmetry", "top_eV": 0.42, "images_height_A": [-2.25, -2.13, -1.91, -2.09, -2.24], "images_eV": [0.01, 0.24, 0.41, 0.3, 0.0], "images_cell_moment_muB": [0.0, 0.6, 0.0, 0.5, 0.6]}, {"minimum_eV": 0.0, "height_A": -2.24, "nearest_neighbours_A": {"S": [2.43, 2.44], "Ta": [2.8, 2.82, 3.38]}}], "crosses_this_far_from_the_axis_A": 1.5}, "structures": {"about": "Cartesian positions in Å, from rev-vdW-DF2, of the guest and of 24 of the sheet's atoms about its way.", "cell": [[13.302, 0.0, 0.0], [-6.651, 11.52, 0.0], [0.0, 0.0, 17.0]], "empty": ["Ta -1.70 0.98 0.00", "S -1.63 2.81 1.59", "S -1.63 2.81 -1.59", "Ta 1.66 -4.81 0.00", "Ta 0.00 -1.87 0.00", "S 1.60 -2.83 1.56", "S 1.60 -2.83 -1.56", "Ta 1.62 0.94 0.00", "S 3.25 0.03 1.56", "S 3.25 0.03 -1.56", "Ta -0.02 3.83 0.00", "S 1.65 2.81 1.55", "S 1.65 2.81 -1.55", "Ta 3.28 -1.90 0.00", "S 4.97 -2.87 1.54", "Ta 4.99 0.97 0.00", "S -3.25 0.01 1.59", "S -3.25 0.01 -1.59", "Ta -1.70 -4.82 0.00", "S -0.01 -5.74 1.56", "S -0.01 -5.74 -1.56", "Ta -3.33 -1.90 0.00", "S -1.61 -2.83 1.55", "S -1.61 -2.83 -1.55"], "landing_from_above": ["Zr -1.09 -0.60 2.24", "Ta -1.55 0.92 -0.07", "S -1.58 2.77 1.57", "S -1.65 2.85 -1.59", "Ta 1.67 -4.76 0.02", "Ta 0.03 -1.79 -0.06", "S 1.61 -2.76 1.57", "S 1.63 -2.86 -1.58", "Ta 1.58 0.91 -0.07", "S 3.23 0.02 1.52", "S 3.28 0.02 -1.58", "Ta 0.01 3.78 -0.02", "S 1.63 2.78 1.53", "S 1.66 2.82 -1.59", "Ta 3.28 -1.90 -0.02", "S 4.98 -2.86 1.55", "Ta 5.01 0.98 -0.01", "S -3.33 0.09 1.60", "S -3.27 0.00 -1.53", "Ta -1.69 -4.83 0.00", "S 0.00 -5.76 1.55", "S 0.00 -5.75 -1.53", "Ta -3.30 -1.92 0.05", "S -1.58 -2.91 1.62", "S -1.63 -2.82 -1.53"], "top_of_the_path": ["Zr 0.50 -1.00 -0.73", "Ta -1.81 1.19 -0.09", "S -1.60 2.84 1.64", "S -1.58 3.00 -1.58", "Ta 1.87 -4.88 0.13", "Ta -0.51 -3.44 -1.26", "S 1.31 -2.64 1.10", "S 1.81 -3.08 -1.84", "Ta 1.88 1.23 0.38", "S 3.28 -0.14 1.72", "S 3.00 -0.06 -1.46", "Ta 0.02 3.97 0.12", "S 1.59 3.02 1.88", "S 1.68 2.93 -1.38", "Ta 3.44 -2.04 -0.02", "S 5.05 -2.87 1.57", "Ta 4.92 0.93 0.08", "S -3.22 -0.04 1.42", "S -3.42 0.34 -1.73", "Ta -1.57 -5.23 0.67", "S 0.25 -5.92 1.95", "S 0.01 -5.80 -1.31", "Ta -3.41 -1.73 -0.43", "S -1.66 -2.86 0.82", "S -1.65 -1.87 -2.49"]}, "run_times": ["relaxation with rev-vdW-DF2 in our DFT code (3 atoms): 9 s on 8 vCPUs (AMD EPYC).", "starting structures, relaxed by the learned potential PET-MAD-S 1.6 (46 atoms): 27 s on 4 vCPUs (AMD EPYC).", "rev-vdW-DF2 relaxations in our DFT code, with searches for lower electronic states, 23 runs (46 to 47 atoms): 79 to 301 s each on 16 vCPUs (AMD EPYC, Intel Xeon).", "a search for resting places and paths, by the learned potential PET-MAD-S 1.6 (47 atoms): 706 s on 8 vCPUs (AMD EPYC).", "rev-vdW-DF2 climbing elastic band in our DFT code, with a search for lower electronic states at its top, 4 runs (47 atoms): 252 to 911 s each on 16 vCPUs (AMD EPYC, Intel Xeon).", "single points in our DFT code, with searches for lower electronic states, by rev-vdW-DF2, r²SCAN+rVV10, RPBE, 4 runs (1 to 47 atoms): 58 to 1,250 s each on 16 vCPUs (AMD EPYC, Intel Xeon).", "single points in our DFT code, with searches for lower electronic states, by rev-vdW-DF2 (46 atoms): 63 s on 16 vCPUs (AMD EPYC).", "rev-vdW-DF2 single points of the free atom in our DFT code, from 2 starts of its spin, with searches for lower electronic states (1 atoms): 64 s on 8 vCPUs (AMD EPYC).", "r²SCAN+rVV10 single points of the free atom in our DFT code, from 2 starts of its spin, with searches for lower electronic states (1 atoms): 160 s on 8 vCPUs (Intel Xeon).", "RPBE single points of the free atom in our DFT code, from 2 starts of its spin, with searches for lower electronic states (1 atoms): 135 s on 8 vCPUs (Intel Xeon).", "rev-vdW-DF2 relaxation of the solid metal in our DFT code (2 atoms): 14 s on 8 vCPUs (AMD EPYC)."]}